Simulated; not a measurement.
{"subject": "Diffusion of one Cu adatom on Cu(110) under 3% of biaxial tension", "series": ["Adatoms on Cu(110) under 3% of biaxial tension, in which the adatom changes", "Cu adatoms on Cu(110), under strain, in which the biaxial strain changes"], "substrate": "The cell has Cu₈₄ and one adatom, in 10.37 × 11.00 Å at 90°, and is 23.1 Å high. It was cut from the fcc crystal (a = 3.561 Å in r²SCAN+rVV10), with close-packed rows along x, and its lowest 36 atoms are held. The clean slab was relaxed in each semilocal method, also from one random shake, which found nothing lower by over 0.02 eV. No other reconstruction was tried, whatever the real face does.", "method": {"r²SCAN+rVV10": "Plane-wave PAW in the DFT code, with a cutoff of 450 eV (the middle of a smooth one), 3 × 3 k-points centred on Γ, Gaussian smearing of 0.15 eV extrapolated to zero, and a dipole correction. Sites and saddles were run without spin, unless a test of each found a lower magnetic state. Each site and saddle is converged to 0.03 eV/Å on DFT's own forces, and each saddle's DFT curvature along its path is negative or nearly zero, unless a doubt says otherwise. Forces had an SCF tolerance of 1e-6 eV an atom, which is looser than the default. Each energy had the default, and the program's search for lower electronic states.", "PBEsol": "Converged in the same way at its own lattice constant (+0.1%), with a cutoff of 420 eV. Its points began at r²SCAN+rVV10's, and it had no search of its own for other sites or paths.", "RPBE": "Converged in the same way at its own lattice constant (+3.2%), with a cutoff of 420 eV. Its points began at r²SCAN+rVV10's, and it had no search of its own for other sites or paths.", "search": "The learned potential PET-MAD-S v1.6.0, corrected to this case's 15 r²SCAN+rVV10 points, proposed the structures. From 7 unlike places it found 2 sites and traced 4 paths between sites, and 2 exchanges with one surface atom, of which DFT followed the lowest if it came within about 0.6 eV of the hops. Every energy here is DFT's, but which sites a saddle joins, and the stability of each point in other directions, rest on that corrected potential.", "left_out": "The energies have no zero-point or thermal part, and no spin–orbit coupling. The cell is neutral, and the surface has no defects but those named."}, "known_errors": ["No measurement on a strained, capped, alloyed or partly covered metal was compared. Against 87 measured barriers on flat faces, mostly of metals, r²SCAN+rVV10's median error is 26% (0.08 eV), more often too high than too low, which misses our mark of 20%. Between cases that share an adatom or a substrate and differ by over 0.1 eV, it has the right order in 169 of 186 pairs, with a mean error of 47% of the mean difference. The measurements have errors too, and those of different laboratories sometimes differ severalfold. On the 67 that all three have, the median errors are 25% in r²SCAN+rVV10, 26% in PBEsol and 19% in RPBE.", "Against 26 measured adsorption energies of metal atoms, nearly all on metals, r²SCAN+rVV10's median error is 26% (0.53 eV; always guessing the measured median gives 15%), and it binds too strongly in 21. That misses our mark of 10%.", "A harder search from other starts, begun on another potential, was made for 24 random cases of this sort. It changed none of 31 barriers by over 0.03 eV, and 2 more had a value in only one of the searches. Rearranged structures are only met by chance, and it met one over 0.1 eV below the usual search's lowest in 1 of those cases. In one its lowest site was 1.6 eV (20%) higher.", "In 15 random cases on flat metals, two more layers with a finer k-mesh and more vacuum changed barriers by a mean of 0.01 eV (2% of their mean size) and at most 0.03 eV, and adsorption energies by a mean of 0.04 eV (1% or less of their mean size) and at most 0.14 eV. In 1 case the larger cell gave no barrier. In one more the two cells' lowest sites were unlike structures, 2.8 eV apart.", "In 11 random cases on flat metals, a wider cell changed barriers by a mean of 0.01 eV (3% of their mean size) and at most 0.07 eV, and adsorption energies by a mean of 0.04 eV (1% of their mean size) and at most 0.11 eV. In one more the two cells' lowest sites were unlike structures, 1.1 eV apart."], "meanings": "An adsorption energy is from the clean slab and the free atom, and is negative where the atom binds. A barrier for hopping is the highest saddle on the lowest route that was found from the adatom's lowest site to a copy of it, less that site's energy. A structure counts as rearranged, and not as a site, if an atom of the slab has left its place, or if the adatom lies over 2 Å below where it would touch the slab from above (by covalent radii). In an exchange the adatom takes a surface atom's place, and that atom becomes the adatom. Its barrier also counts from the lowest site.", "energies_eV": {"barrier for hopping, in the easiest direction": {"r²SCAN+rVV10": 0.27, "PBEsol": 0.28, "RPBE": 0.232}, "barrier for hopping, in any other direction": {"r²SCAN+rVV10": 1.287, "PBEsol": 1.288, "RPBE": 1.011}, "barrier for exchange with a surface atom": {"r²SCAN+rVV10": 0.398, "PBEsol": 0.405, "RPBE": 0.337}, "adsorption energy": {"r²SCAN+rVV10": -3.773, "PBEsol": -3.73, "RPBE": -2.806}}, "agreement_between_methods": ["The barrier for hopping spans 0.048 eV among these 3 methods, or 18% of their mean size.", "The adsorption energy spans 0.967 eV among these 3 methods, or 28% of their mean size.", "Of the easiest hop and exchange, the easiest hop is lower in r²SCAN+rVV10, PBEsol and RPBE.", "They agree on the sign of each energy that more than one of them gives."], "rates_per_second": {"about": "At 25, 100, 250 and 400 °C, for crossing one copy of that saddle from the site that its barrier counts from, by transition-state theory with no tunnelling or recrossing. Every method takes r²SCAN+rVV10's prefactors, which treat the adatom alone, on a held slab, as a quantum harmonic oscillator. The prefactors haven't been checked against measurements, and an error of 0.1 eV in a barrier changes a rate 49-fold at 25 °C and 5.6-fold at 400 °C.", "hopping, in the easiest direction": {"prefactor": "2.2e12, 2.2e12, 2.2e12, 2.2e12 (from vibrations of 2.6, 4.2 and 5.5 THz at the site, and 5.1 and 5.5 THz across the saddle)", "r²SCAN+rVV10": "6.0e7, 5.0e8, 5.5e9, 2.1e10", "PBEsol": "4.1e7, 3.7e8, 4.4e9, 1.8e10", "RPBE": "2.6e8, 1.6e9, 1.3e10, 4.1e10", "fastest_over_slowest": "6.5, 4.4, 2.9, 2.3"}, "hopping, in any other direction": {"prefactor": "3.0e12, 3.0e12, 2.9e12, 2.9e12 (from vibrations of 2.6, 4.2 and 5.5 THz at the site, and 3.9 and 5.4 THz across the saddle)", "r²SCAN+rVV10": "5.2e-10, 1.2e-5, 1.2e0, 6.8e2", "PBEsol": "5.0e-10, 1.2e-5, 1.2e0, 6.7e2", "RPBE": "2.4e-5, 6.5e-2, 5.4e2, 7.9e4", "fastest_over_slowest": "4.8e4, 5.5e3, 4.7e2, 1.2e2"}, "exchange with a surface atom": {"prefactor": "2.2e12, 2.2e12, 2.2e12, 2.2e12 (assumed to be that for hopping in the easiest direction, so these rates may be tenfold off or more)", "r²SCAN+rVV10": "4.1e5, 9.3e6, 3.2e8, 2.3e9", "PBEsol": "3.2e5, 7.5e6, 2.8e8, 2.1e9", "RPBE": "4.4e6, 6.2e7, 1.3e9, 6.6e9", "fastest_over_slowest": "14, 8.3, 4.5, 3.2"}}, "routes_in_r²SCAN+rVV10": {"barrier for hopping, in the easiest direction": "The route runs along the close-packed rows. On the corrected potential the route has 1 move, of 2.6 Å, and advances by (2.6, 0.0) Å.", "barrier for hopping, in any other direction": "The route runs across the close-packed rows. On the corrected potential the route has 3 moves, of 1.5, 2.4 and 1.5 Å, and advances by (0.0, -3.7) Å.", "barrier for exchange with a surface atom": "On the corrected potential the Cu atom that is pushed out ends 4.5 Å from where the adatom was, across the close-packed rows."}, "sites_and_saddles_in_r²SCAN+rVV10": {"lowest site": {"place": "a hollow of the trough", "nearest_neighbours_A": "1 Cu at 2.30, 4 Cu at 2.47", "height_over_the_clean_slab's_outermost_atom_A": 1.08, "most_displaced_atom_of_the_slab": "Cu, by 0.13 Å", "adatom's_Bader_charge_e": -0.03, "adatom's_Hirshfeld_moment_muB": 0.0, "change_in_the_work_function_eV": -0.06, "atoms_around_the_adatom_A": "Cu 0.00 0.00 0.00; Cu 0.00 0.00 -2.30; Cu 1.29 1.83 -1.05; Cu -1.29 1.83 -1.05; Cu 1.29 -1.83 -1.05; Cu -1.29 -1.83 -1.05; Cu 2.60 0.00 -2.15; Cu -2.60 0.00 -2.15; Cu 1.30 1.85 -3.46; Cu 1.30 -1.85 -3.46; Cu -1.31 1.85 -3.46; Cu -1.31 -1.85 -3.46"}, "saddle of the hop in the easiest direction": {"energy_over_the_lowest_site_eV": 0.27, "place": "a long bridge, in the trough", "nearest_neighbours_A": "2 Cu at 2.31, 2 Cu at 2.45", "height_over_the_clean_slab's_outermost_atom_A": 1.05, "most_displaced_atom_of_the_slab": "Cu, by 0.21 Å", "adatom's_Bader_charge_e": 0.0, "adatom's_Hirshfeld_moment_muB": 0.0, "change_in_the_work_function_eV": -0.09, "adatom's_rough_share_of_the_motion_along_the_path": 0.85, "atoms_around_the_adatom_A": "Cu 0.00 0.00 0.00; Cu 0.00 -2.05 -1.07; Cu 0.00 2.05 -1.07; Cu -1.28 0.00 -2.09; Cu 1.28 0.00 -2.10; Cu -2.55 -1.84 -1.03; Cu -2.55 1.84 -1.03; Cu 2.56 -1.84 -1.03; Cu 2.56 1.84 -1.03; Cu 0.00 -1.85 -3.44; Cu 0.00 1.85 -3.44"}, "saddle of the hop in another direction": {"energy_over_the_lowest_site_eV": 1.287, "place": "a short bridge, on a row", "nearest_neighbours_A": "2 Cu at 2.28", "height_over_the_clean_slab's_outermost_atom_A": 1.79, "most_displaced_atom_of_the_slab": "Cu, by 0.10 Å", "adatom's_Bader_charge_e": 0.01, "adatom's_Hirshfeld_moment_muB": 0.0, "change_in_the_work_function_eV": -0.23, "adatom's_rough_share_of_the_motion_along_the_path": 0.95, "atoms_around_the_adatom_A": "Cu 0.00 0.00 0.00; Cu -1.39 0.00 -1.81; Cu 1.39 0.00 -1.81; Cu 0.00 -1.82 -2.83; Cu 0.00 1.82 -2.83; Cu -1.30 -3.67 -1.78; Cu 1.30 -3.67 -1.78; Cu -1.30 3.67 -1.78; Cu 1.30 3.67 -1.78; Cu -3.91 0.00 -1.79; Cu 3.91 0.00 -1.78; Cu -2.61 -1.84 -2.88; Cu 2.61 -1.84 -2.88; Cu -2.61 1.85 -2.88; Cu 2.61 1.85 -2.88"}, "saddle of the exchange": {"energy_over_the_lowest_site_eV": 0.398, "nearest_neighbours_A": "1 Cu at 2.32, 1 Cu at 2.33, 1 Cu at 2.41, 1 Cu at 2.43, 1 Cu at 2.73", "height_over_the_clean_slab's_outermost_atom_A": 0.78, "most_displaced_atom_of_the_slab": "Cu, by 0.92 Å, with its neighbours 1 Cu at 2.32, 1 Cu at 2.33, 1 Cu at 2.34, 2 Cu at 2.59, 1 Cu at 2.73, 1 Cu at 2.74 Å", "adatom's_Bader_charge_e": -0.03, "adatom's_Hirshfeld_moment_muB": 0.0, "change_in_the_work_function_eV": -0.01, "adatom's_rough_share_of_the_motion_along_the_path": 0.41, "atoms_around_the_adatom_A": "Cu 0.00 0.00 0.00; Cu -0.19 -2.28 -0.42; Cu 1.18 0.48 -1.96; Cu -1.46 0.44 -1.87; Cu -0.16 2.30 -0.77; Cu 2.22 -1.39 -0.75; Cu -2.61 -1.44 -0.75; Cu -0.15 -1.45 -3.03; Cu 2.41 2.24 -0.76; Cu -2.74 2.25 -0.76; Cu -0.16 2.28 -3.17; Cu 1.23 -3.34 -1.95; Cu 3.73 0.39 -1.85; Cu -1.57 -3.34 -1.97"}}, "clean_surface": {"work_function_eV": {"r²SCAN+rVV10": 4.5, "PBEsol": 4.54, "RPBE": 4.24}, "top_layer's_d_band_centre_from_the_Fermi_level_eV": {"r²SCAN+rVV10": {"Cu": -2.35}}}, "free_atom": {"moment_muB": {"r²SCAN+rVV10": 1.0, "PBEsol": 1.0, "RPBE": 1.0}}, "run_times": ["r²SCAN+rVV10 relaxation of a bulk metal in the DFT code (1 atoms): 8 s on 8 vCPUs (AMD EPYC).", "r²SCAN+rVV10 relaxation of a clean slab (84 atoms): 434 s on 16 vCPUs (AMD EPYC).", "search for sites and paths on the learned potential PET-MAD-S v1.6.0 (85 atoms): 693 s on 8 vCPUs (AMD EPYC).", "r²SCAN+rVV10 single points that steer the search in the DFT code, 2 runs (85 atoms): 191 to 193 s each on 16 vCPUs (AMD EPYC).", "search for sites and paths on the learned potential PET-MAD-S v1.6.0, corrected to the DFT points so far, 2 runs (85 atoms): 364 to 515 s each on 8 vCPUs (AMD EPYC, Intel Xeon).", "r²SCAN+rVV10 points that settle a minimum, and its search for lower states, in the DFT code (85 atoms): 906 s on 16 vCPUs (AMD EPYC).", "r²SCAN+rVV10 points that settle a saddle, and its search for lower states, in the DFT code, 3 runs (85 atoms): 595 to 820 s each on 16 vCPUs (AMD EPYC).", "r²SCAN+rVV10 single point of a clean slab, with the search for lower states, in the DFT code (84 atoms): 837 s on 16 vCPUs (AMD EPYC).", "r²SCAN+rVV10 states of a free atom in the DFT code (1 atoms): 31 s on 8 vCPUs (AMD EPYC).", "r²SCAN+rVV10 single points for the adatom's vibrations in the DFT code, 3 runs (85 atoms): 332 to 372 s each on 16 vCPUs (AMD EPYC).", "PBEsol relaxation of a bulk metal in the DFT code (1 atoms): 7 s on 8 vCPUs (AMD EPYC).", "PBEsol relaxation of a clean slab, 2 runs (84 atoms): 41 to 439 s each on 16 vCPUs (AMD EPYC).", "PBEsol single point of a clean slab, with the search for lower states, in the DFT code (84 atoms): 490 s on 16 vCPUs (AMD EPYC).", "PBEsol states of a free atom in the DFT code (1 atoms): 11 s on 8 vCPUs (AMD EPYC).", "PBEsol points that settle a minimum, and its search for lower states, in the DFT code (85 atoms): 368 s on 16 vCPUs (AMD EPYC).", "PBEsol points that settle a saddle, and its search for lower states, in the DFT code, 3 runs (85 atoms): 421 to 1,046 s each on 16 vCPUs (AMD EPYC, Intel Xeon).", "RPBE relaxation of a bulk metal in the DFT code (1 atoms): 6 s on 8 vCPUs (AMD EPYC).", "RPBE relaxation of a clean slab, 2 runs (84 atoms): 35 to 494 s each on 16 vCPUs (AMD EPYC).", "RPBE single point of a clean slab, with the search for lower states, in the DFT code (84 atoms): 509 s on 16 vCPUs (AMD EPYC).", "RPBE states of a free atom in the DFT code (1 atoms): 11 s on 8 vCPUs (AMD EPYC).", "RPBE points that settle a minimum, and its search for lower states, in the DFT code (85 atoms): 379 s on 16 vCPUs (AMD EPYC).", "RPBE points that settle a saddle, and its search for lower states, in the DFT code, 3 runs (85 atoms): 498 to 584 s each on 16 vCPUs (AMD EPYC)."]}